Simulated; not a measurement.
{"formula": "CaIn2S4", "space_group": "Cccm", "property": "point defect", "of": {"defect": "In vacancy"}, "method": {"name": "HSE06 supercell at one k-point, with the atoms held where r²SCAN left them after a search in PBEsol, and corrected for its size", "program": "VASP 6.6.1, with our DFT code for the band gap and the permittivities, and pydefect 0.10.1 for the correction", "known_error": "This sort of defect wasn't checked systematically, but donors' levels deeper than 0.1 eV were 0.3 eV from measured ones on average, and anion vacancies' 0.5 eV; it binds localised holes less deeply than our study in r²SCAN, by up to 2 eV in the widest gaps."}, "notes": ["Charges from +3 to −3 were calculated, in a supercell of 56 atoms whose images lie 12.1 Å apart. There, at one mean-value k-point, away from Γ, VASP relaxed 46 defect structures with PBEsol, and then, with r²SCAN, the best at each charge that the defect held. A relaxation stops, often at its first step in the second functional, once it is predicted to gain under 4 meV more in the first or 8 meV in the second, and that gain is counted. One that runs out of steps may have up to 50 meV left. The size correction (after Kumagai and Oba) uses a static permittivity of 10.2 to 14.9 by axis.", "The remaining notes are on the crystal's structure and ground state.", "The gap in r²SCAN is typically 20 to 30% too narrow, by our tests."], "caution": "Some of these results are doubtful; see the notes after them.", "structure": {"cell": {"a": 6.544, "b": 10.208, "c": 10.259}, "sites": [["Ca", "4a", 0, 0, 0.25], ["In", "8l", 0.0036, 0.2813, 0], ["S", "8k", 0.25, 0.25, 0.1818], ["S", "8l", 0.2117, 0.9292, 0]], "relaxed_in": "r²SCAN", "starting_structure": "a calculated one from the Open Quantum Materials Database"}, "values": {"host_band_gap_eV": 3.11, "stable_charges": [3, 2, 1, -1, -3], "transition_levels": [{"charges": "+3/+2", "above_valence_band_eV": 0.42, "below_conduction_band_eV": 2.69}, {"charges": "+2/+1", "above_valence_band_eV": 0.83, "below_conduction_band_eV": 2.28}, {"charges": "+1/-1", "above_valence_band_eV": 1.57, "below_conduction_band_eV": 1.54}, {"charges": "-1/-3", "above_valence_band_eV": 1.72, "below_conduction_band_eV": 1.39}]}, "ground_state": {"method": "r²SCAN", "program": "our DFT code", "energy_above_hull_meV_per_atom": 41, "magnetic_order": "none"}, "notes_on_the_results": {"notes": ["VASP then ran HSE06 on eight of the defect's structures and on the perfect cell, with the atoms held. Those are the states that were stable in r²SCAN or might become so, and the hybrid hasn't tested any other charge. The valence-band top is the perfect cell's highest level, moved by r²SCAN's step from its k-point to the true top, and the gap of 3.1 eV is HSE06's by our DFT code.", "As the Fermi level rises through the gap, the defect's charge goes from +3 to +2, then +1, then −1, then −3. (+3/+2) lies 0.42 eV above the valence-band top and 2.69 eV below the conduction-band bottom. (+2/+1) lies 0.83 eV above the valence-band top and 2.28 eV below the conduction-band bottom. (+1/−1) lies 1.57 eV above the valence-band top and 1.54 eV below the conduction-band bottom. It takes more than one electron at once (negative U), and there the charge 0 lies 0.63 eV higher. (−1/−3) lies 1.72 eV above the valence-band top and 1.39 eV below the conduction-band bottom. It takes more than one electron at once (negative U), and there the charge −2 lies 0.21 eV higher.", "Counting from the valence-band top, the study from r²SCAN's energies, in the same gap, has (+3/+2) at 0.29 eV; (+2/+1) at 0.86 eV; (+1/−1) at 1.50 eV; (−1/−2) at 1.52 eV; (−2/−3) at 1.72 eV. That study's energy at a charge of −2 isn't plain r²SCAN's, whose self-interaction tends to spread a carrier. The trapped hole's energy is taken from its orbital, as calculated in the same structure without that carrier.", "At a charge of −3, its 4 nearest S (at first 2.43 to 2.57 Å away) move by up to 0.4 Å outwards. At a charge of −1, one S atom nearby moves 1.0 Å towards the site, and then has 1 S at 2.15 Å and 1 In at 2.46 Å, while 2 other S atoms move 0.5 to 0.9 Å. At a charge of +1, one S atom nearby moves 2.1 Å, into the empty site, and then has 2 S at 2.04 to 2.10 Å. At a charge of +2, with one unpaired electron and 75% of the atoms' spin on two S, one S atom nearby moves 2.6 Å, into the empty site, and then has 2 S at 2.03 Å. At a charge of +3, one S atom nearby moves 2.6 Å, into the empty site, and then has 3 S at 2.05 to 2.16 Å.", "With self-interaction taken out, the study in r²SCAN traps a hole 1.72 eV from the valence-band top, at a charge of −2. Methods can differ by half an eV or more on such a carrier, even on one structure.", "At a charge of +3 at least one starting structure didn't settle, or rearranged the whole cell, and is left out. At a charge of −1 or above, the vacancy's holes can bond the anions around it in many ways. So further starting structures brought those anions together, or moved one towards the empty site. The most promising new structures, if any, were also relaxed in r²SCAN, and count where it finds them clearly lower. A still lower one isn't ruled out.", "At a charge of +3 it has in effect become S on In's site beside a vacancy of S. No barrier to that change was calculated, so a plain vacancy may persist, with other levels. Only the nearest neighbours are listed, so longer bonds may be left out.", "HSE06 often makes so wide a gap too narrow, by a few tenths of an eV or, in the widest, by over 2 eV, so levels may lie further from one edge or both than is given, and one just inside the true gap may be missed."]}, "run_times": {"this_property": ["Our DFT code, r²SCAN single point (14 atoms, 32 k-points): 16 s on 4 vCPUs (Intel Xeon).", "Our DFT code, HSE06 single point with band energies (14 atoms, 32 k-points, bands at 4 k-points): 4.3 min on 16 vCPUs (Intel Xeon).", "Our DFT code, r²SCAN single point with band energies (14 atoms, 75 k-points, bands at 4 k-points): 28 s on 4 vCPUs (Intel Xeon).", "Our DFT code, r²SCAN DFPT Γ-point phonons, permittivity and Born charges with their ground state (14 atoms, 48 k-points, further k-points of its own for the field's response): 32 s on 16 vCPUs (AMD EPYC).", "pydefect, finite-size charge corrections, 67 runs: 2 to 3 s each on 4 vCPUs, summing to 2.4 min.", "Its runs, timed or not, include those on the perfect crystal, and the semilocal search for the defect's structures."]}}